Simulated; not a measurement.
{"formula": "Mn2GaB2", "space_group": "Cmmm", "property": "phonon-limited electrical resistivity", "method": {"name": "An attempt at harmonic phonons and their coupling to each spin's electrons by linear response in PBEsol, without spin–orbit coupling, and then at the Boltzmann equation with the spins held as they came out, whose result our own script scales to the converged plasma energies", "program": "dft"}, "notes": ["Magnons and disorder of the spins are left out. They add to the resistivity and mix the two spins' currents, the more so the nearer the ordering temperature is, which isn't calculated here.", "These numbers are for spins that are held in order, which can itself make directions differ. If the real crystal orders only below 300 K, or not at all, then at 300 K its current isn't polarised, and any disordered moments may scatter more than the phonons do.", "It's in PBEsol since we don't run r²SCAN's linear response on magnets.", "The remaining notes are on the crystal's structure and ground state.", "r²SCAN can give a metal moments that are too large, or that the real one lacks, and can choose the wrong order."], "caution": "Some of these results are doubtful; see the notes after them.", "values": {"resistivity_300K_microohm_cm": null}, "structure": {"cell": {"a": 2.983, "b": 10.921, "c": 3.054}, "sites": [["Mn", "4i", 0, 0.1422, 0], ["Ga", "2c", 0.5, 0, 0.5], ["B", "4j", 0, 0.2906, 0.5]], "relaxed_in": "r²SCAN", "starting_structure": "a calculated one from the Open Quantum Materials Database"}, "ground_state": {"method": "r²SCAN", "program": "dft", "energy_above_hull_meV_per_atom": 89, "magnetic_order": "antiferromagnetic"}, "notes_on_the_results": {"notes": ["No value is given. PBEsol loses or turns 75% of its moments, so the response would be of another state than the ground state's. Either state may be the real one.", "The run's numbers follow all the same. They may be far off.", "The DFT code relaxed the crystal again in PBEsol, starting from the ground state's magnetic order, where its volume is 9.9% smaller and its cell's proportions change by 10%. The moments within its atoms' spheres are 75% below the ground state's. Linear response gave its harmonic phonons and their coupling to each spin's electrons, on a mesh that stands for a supercell 11 Å wide.", "With the spins held as they came out, the Boltzmann equation gives a perfect crystal 107 μΩ cm from phonons at 300 K, as the inverse of its mean conductivity. It is 85.2 along a, 167 along b and 96.2 along c. The mean free path, weighted by the current, is 2.03 nm. That is so short that a real crystal's resistivity would begin to saturate.", "Carriers, in PBEsol: those of each spin have a plasma energy of 1.88 eV and 0.24 states per eV per atom, with λ = 0.81 and λ_tr = 0.84. λ_tr counts each collision by how much it turns the current.", "The two spins conduct alike along every direction, so the current isn't polarised.", "By Drude's formula, the resistivity is scaled from the plasma energies on the Fermi surface's mesh to the converged ones. On half as many points along each axis of that mesh, it differs by up to 6%. For any spin that carries much of the current, the full mesh's density of states is within 3% of the converged one. The phonons' own mesh wasn't refined. At q = (0, 0, 0.25), q = (0, 1, 0.25), q = (0.5, 0.5, 0), q = (0.5, 0.5, 0.25) and q = (0.5, 1.5, 0) in the reciprocal axes of the cell that is given, where a distortion would double the magnetic cell, the phonons are merely interpolated, so an instability there could be missed."], "on_the_method": {"known_error": "It leaves out magnons and disorder of the spins, and in our tests it gave 0.24 to 0.79 times the measured resistivities of seven magnets that are ordered at 300 K, and Fe's current a polarisation of 21%, against 77% measured in a film (arXiv:2412.20531). Those runs had passed the checks that this one failed."}}, "run_times": {"this_property": ["PBEsol single point (10 atoms, 120 k-points, spin-polarised): 9 s on 4 vCPUs (Intel Xeon).", "PBEsol single point (10 atoms, 1,120 k-points, spin-polarised): 7 s on 16 vCPUs (Intel Xeon).", "PBEsol relaxation, 2 runs (10 atoms, spin-polarised): 15 s (400 k-points, 11 steps) and 17 s (480 k-points, 3 steps) on 16 vCPUs (Intel Xeon).", "PBEsol DFPT electron–phonon coupling with its ground state and Boltzmann resistivity (10 atoms, 540 k-points, 20-point q-mesh, 10,240-point fine k- and q-mesh, spin-polarised): 69 min on 60 vCPUs (Intel Xeon).", "Together these used 70 vCPU-hours."]}}